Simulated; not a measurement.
{"formula": "C11H10CdN2O5", "space_group": "P-1", "property": "orbital make-up of the electronic states", "method": {"name": "r²SCAN+rVV10, with Löwdin's projections of the states", "program": "our DFT code", "known_error": "In our tests on 61 crystals, our DFT code and VASP agreed within 0.05 eV on a centre and 1 point on a share nine times in ten, but another choice of orbitals often changes a share by 10 to 60% of itself, and typically moves a centre by 0.1 eV, or by 0.3 for an early metal's d and 0.7 for a metal's p."}, "notes": ["Our DFT code projects the states on free atoms' orbitals, made orthogonal by Löwdin's method, and our own script averages over energy, so counts and shares are approximate.", "A shell's centre is the mean energy of the middle 80% of its filled states, over all its element's atoms, and its marks are the means around their 10% and 90% points. Its count includes its share of the bonds, so a formally empty shell has one too.", "In our tests against measurement (in arXiv:1505.05245 and arXiv:2007.11150), r²SCAN put the d states of Zn and Cd 1.6 to 3.2 eV too high.", "Energies are from the valence-band top, and states are counted down to −12 eV, or −17 for Cd 4d. A shell may have gaps between its marks, so its centre is a mean and needn't be a level. Weight in a distant band can pull a mark far out, and the centre too.", "The shares of the highest filled and the lowest empty state are means over any states that are degenerate with them. Those within 0.3 eV can differ, since a flatter band nearby can outweigh that state.", "The rest of the states lies in shells that aren't named, such as most elements' outer s, or in no orbital, as between the atoms. Most metals' empty p shells aren't projected on, so their neighbours' counts and shares take in part of that weight.", "The remaining notes are on the crystal's structure and ground state.", "The gap in r²SCAN+rVV10 is typically 20 to 30% too narrow, by our tests."], "caution": "Some of these results are doubtful; see the notes after them.", "values": {"filled_shells": {"N 2p": {"electrons_per_atom": 3.7, "centre_eV": -5.05, "lower_mark_eV": -10.1, "upper_mark_eV": -1.7}, "H 1s": {"electrons_per_atom": 0.6, "centre_eV": -6.41, "lower_mark_eV": -10.0, "upper_mark_eV": -3.4}, "Cd 4d": {"electrons_per_atom": 10.0, "centre_eV": -6.38, "lower_mark_eV": -7.1, "upper_mark_eV": -4.6}, "C 2p": {"electrons_per_atom": 2.6, "centre_eV": -4.86, "lower_mark_eV": -9.7, "upper_mark_eV": -0.8}, "O 2p": {"electrons_per_atom": 4.8, "centre_eV": -3.4, "lower_mark_eV": -7.4, "upper_mark_eV": -0.9}}, "shares_within_0.3_eV_of_the_valence_band_top_percent": {"C 2p": 90, "N 2p": 5, "O 2p": 4, "the rest": 1}, "shares_within_0.3_eV_of_the_conduction_band_bottom_percent": {"C 2p": 78, "O 2p": 16, "N 2p": 1, "the rest": 5}, "shares_of_the_highest_filled_state_percent": {"C 2p": 92, "N 2p": 5, "O 2p": 3, "the rest": 1}, "shares_of_the_lowest_empty_state_percent": {"C 2p": 76, "O 2p": 17, "N 2p": 1, "the rest": 5}}, "structure": {"cell": {"a": 8.026, "b": 8.144, "c": 10.204, "alpha": 65.09, "beta": 68.54, "gamma": 78.32}, "sites": [["N", "2i", 0.1017, 0.0602, 0.1484], ["N", "2i", 0.1555, 0.0479, 0.6873], ["H", "2i", 0.0402, 0.1055, 0.8879], ["H", "2i", 0.0285, 0.4872, 0.1871], ["H", "2i", 0.1581, 0.1908, 0.2705], ["H", "2i", 0.1692, 0.9384, 0.5253], ["H", "2i", 0.1714, 0.5513, 0.909], ["H", "2i", 0.1663, 0.5837, 0.3192], ["H", "2i", 0.2106, 0.0933, 0.0507], ["H", "2i", 0.2865, 0.5549, 0.4932], ["H", "2i", 0.2965, 0.5005, 0.6516], ["H", "2i", 0.4267, 0.166, 0.1023], ["Cd", "2i", 0.412, 0.1809, 0.5934], ["C", "2i", 0.0341, 0.0384, 0.819], ["C", "2i", 0.0657, 0.1156, 0.2662], ["C", "2i", 0.095, 0.9515, 0.6325], ["C", "2i", 0.1509, 0.5585, 0.1232], ["C", "2i", 0.2288, 0.5963, 0.9684], ["C", "2i", 0.2287, 0.6131, 0.1985], ["C", "2i", 0.3812, 0.6971, 0.8867], ["C", "2i", 0.3845, 0.7088, 0.1187], ["C", "2i", 0.4572, 0.7535, 0.9623], ["C", "2i", 0.4618, 0.7469, 0.7194], ["C", "2i", 0.4713, 0.7643, 0.1995], ["O", "2i", 0.2514, 0.4585, 0.595], ["O", "2i", 0.3753, 0.1742, 0.8666], ["O", "2i", 0.3843, 0.7465, 0.3369], ["O", "2i", 0.4314, 0.6543, 0.6583], ["O", "2i", 0.4407, 0.1182, 0.3589]], "relaxed_in": "r²SCAN+rVV10", "starting_structure": "a measured one from the Crystallography Open Database"}, "ground_state": {"method": "r²SCAN+rVV10", "program": "our DFT code", "energy_above_hull_meV_per_atom": 155, "magnetic_order": "none"}, "notes_on_the_results": {"notes": ["What a shell has below the lowest energy that is counted, as in the 2s bands of N, O and F, is left out, so its count can be short. That limit may run through a band here, so the marks and centres of N 2p and H 1s may depend on it.", "The remaining notes are on the crystal's structure and ground state.", "Its volume ends 6% smaller than in the measured structure from which it began. The calculation leaves out thermal and zero-point expansion."]}, "run_times": {"this_property": ["Our DFT code, r²SCAN+rVV10 single point with density of states (58 atoms, 48 k-points, 448-point k-mesh for the density of states): 2.6 min on 16 vCPUs (AMD EPYC)."]}}